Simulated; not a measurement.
{"material": "amorphous Ta₇₁Hf₁₇Zr₁₂ oxide", "family": "amorphous high-κ oxides", "design": {"base": "Ta", "second": "Zr", "second_percent": 12, "third": "Hf", "third_percent": 17, "fourth": null, "fourth_percent": 0, "nitrogen": 0}, "nominal_atomic_percent": {"Hf": 5.07, "O": 70.19, "Ta": 21.16, "Zr": 3.58}, "method": "One cell of this glass, which learned potentials quenched from the melt and DFT then relaxed. One cell's values scatter about the glass's. Springs kept the hot anions from pairing. So fast a quench leaves more disorder than a real glass has, and the composition may really crystallise or unmix. VASP then calculated the cells in r²SCAN+rVV10 at one k-point, without spin. A cell counts as relaxed if no force is over 0.15 eV/Å. A learned potential proposes how the ions follow a strain or a field, and directions in which it slides are pinned. That can leave one cell's modulus a fifth too high. The moduli are Voigt's averages, an upper bound. Neighbours are counted within 1.32 times the cation's usual distance to its three nearest anions, and their means are over the cations. The mean bond length averages each kind of bond's median. The formation energy is from the elements' crystals and molecules, whose runs had their own cutoff and k-meshes, with no correction. The electrons' responses are plain r²SCAN's. The spectrum is of independent electrons on a finer mesh, with the empty bands raised by HSE06's shift. Tauc's line is fitted where α is 30,000 to 200,000 per cm, and no gap is given where it ends well below the cells' lowest transitions. The index is at 633 nm, from ε∞ in a finite field, with that spectrum's dispersion.", "check_against_measurements": {"summary": "Against measurements on dense films and bulk glasses of oxides and oxynitrides, this method's mean error, and its root-mean-square error in a change, were: density 1% low and 5% (45 cases); Young's modulus 18% low and 21% (29 cases); index 1% high and 3% (34 cases); dielectric constant κ 3% low and 37% (76 cases); Tauc gap 13% low and 23% (31 cases, and 1 with no value). Over amorphous materials of all sorts, they were 1% high and 2% for 50 bond lengths, and 1% high and 13% for 53 coordination numbers. No formation energy or thermal conductivity was compared.", "properties": {"density": {"bar": "met", "least_change_taken_as_resolved": "12%"}, "Young's modulus": {"bar": "missed, with an error in a change of 21% (23% among films), against a bar of 11% and 64% for predicting no change", "least_change_taken_as_resolved": "26%"}, "refractive index": {"bar": "missed, with an error in a change of 4.1% among films, against a bar of 3.5% and 19% for predicting no change", "least_change_taken_as_resolved": "7%"}, "dielectric constant κ": {"bar": "missed, with an error in a change of 37% (45% among films), against a bar of 15% and 90% for predicting no change", "least_change_taken_as_resolved": "57%"}, "Tauc gap": {"bar": "missed, with an error in a change of 23%, against a bar of 9% and 39% for predicting no change", "least_change_taken_as_resolved": "26%"}, "mean bond length": {"bar": "missed, with an error in a change of 2.7% among films, against a bar of 2% and 22% for predicting no change", "least_change_taken_as_resolved": "4%"}, "mean coordination number": {"bar": "missed, with an error in a change of 13% (15% among films), against a bar of 10% and 69% for predicting no change", "least_change_taken_as_resolved": "17%"}}}, "atoms_in_the_cell": {"Hf": 5, "O": 68, "Ta": 20, "Zr": 4}, "density_g_per_cm3": 7.692, "youngs_modulus_gpa": 106.974, "mean_coordination": 5.966, "mean_bond_length_angstrom": 2.021, "formation_energy_ev_per_atom": -3.219, "bulk_modulus_gpa": 102.273, "shear_modulus_gpa": 40.347, "failures": [], "structure_from_the_learned_potential": {"cubic_cell_side_angstrom": 10.902, "positions_angstrom": {"Hf": [[0.927, 10.702, 1.736], [8.844, 1.875, 1.887], [8.942, 8.811, 6.889], [2.713, 8.908, 7.245], [5.869, 2.841, 6.193]], "O": [[9.86, 2.073, 8.594], [2.636, 2.181, 0.897], [4.149, 3.785, 10.25], [1.822, 10.489, 8.291], [8.034, 6.511, 10.542], [6.444, 3.913, 4.328], [5.078, 6.281, 4.629], [1.538, 3.07, 4.59], [9.166, 4.745, 6.491], [4.068, 0.685, 9.884], [2.789, 5.256, 5.155], [8.278, 3.819, 2.494], [5.49, 2.208, 1.165], [6.672, 4.255, 10.43], [5.828, 6.291, 9.062], [1.597, 0.517, 3.517], [4.041, 7.317, 2.076], [8.444, 8.829, 10.461], [2.312, 8.771, 3.271], [9.39, 1.626, 3.851], [5.326, 10.38, 1.698], [0.642, 5.01, 7.975], [2.647, 1.063, 6.276], [2.943, 10.297, 1.41], [1.128, 4.044, 10.619], [8.845, 10.724, 6.163], [10.525, 7.45, 6.827], [8.334, 7.162, 8.029], [1.424, 9.335, 5.8], [0.748, 0.257, 10.504], [2.816, 5.955, 10.833], [6.904, 1.621, 3.245], [8.966, 4.628, 9.013], [5.958, 8.632, 10.752], [8.041, 2.708, 5.836], [7.79, 10.074, 3.584], [8.708, 8.122, 2.026], [10.656, 6.923, 9.595], [8.046, 0.361, 0.944], [4.537, 7.912, 6.667], [4.21, 10.323, 7.499], [6.207, 8.127, 2.893], [10.078, 9.59, 8.419], [8.102, 6.106, 4.249], [6.919, 9.206, 7.997], [1.795, 2.156, 8.91], [2.034, 8.214, 9.117], [10.774, 1.531, 1.432], [6.841, 5.714, 1.817], [2.371, 6.902, 7.036], [6.28, 0.757, 5.818], [7.186, 8.407, 5.593], [4.575, 9.648, 4.468], [1.855, 4.737, 2.337], [4.476, 4.425, 2.299], [10.31, 4.389, 4.108], [0.247, 8.842, 0.451], [3.655, 5.232, 8.201], [3.982, 1.39, 2.987], [9.797, 5.782, 1.147], [0.685, 6.745, 4.083], [4.482, 2.536, 7.738], [10.702, 9.654, 2.948], [5.539, 4.789, 6.827], [9.593, 8.468, 4.84], [9.16, 3.115, 0.247], [4.367, 2.725, 4.846], [6.87, 3.041, 8.166]], "Ta": [[4.1, 0.947, 0.821], [0.633, 9.546, 9.499], [2.754, 4.238, 0.648], [8.477, 4.27, 4.427], [7.998, 8.018, 3.897], [2.653, 1.63, 4.529], [8.122, 4.783, 0.62], [9.96, 6.029, 7.851], [8.039, 0.672, 4.732], [6.932, 7.817, 9.397], [3.163, 1.192, 8.193], [0.7, 8.623, 4.24], [4.04, 6.048, 6.354], [5.389, 4.386, 8.964], [8.708, 3.267, 7.793], [5.305, 6.144, 2.796], [5.394, 2.729, 3.037], [9.677, 7.478, 0.346], [4.154, 9.155, 2.733], [1.262, 4.922, 4.047]], "Zr": [[0.188, 2.28, 10.285], [5.693, 9.691, 6.322], [1.957, 6.111, 8.994], [7.229, 9.528, 1.232]]}}, "structure_relaxed_by_dft": {"cubic_cell_side_angstrom": 10.879, "positions_angstrom": {"Hf": [[0.917, 10.659, 1.732], [8.843, 1.881, 1.884], [8.919, 8.805, 6.887], [2.694, 8.866, 7.257], [5.868, 2.819, 6.188]], "O": [[9.883, 2.074, 8.625], [2.593, 2.198, 0.842], [4.167, 3.736, 10.224], [1.81, 10.459, 8.283], [8.023, 6.494, 10.522], [6.43, 3.917, 4.329], [5.061, 6.265, 4.627], [1.527, 3.065, 4.556], [9.139, 4.722, 6.469], [4.07, 0.681, 9.856], [2.771, 5.25, 5.145], [8.224, 3.801, 2.488], [5.509, 2.203, 1.152], [6.679, 4.23, 10.396], [5.827, 6.266, 9.023], [1.596, 0.495, 3.508], [4.003, 7.301, 2.07], [8.425, 8.816, 10.443], [2.262, 8.773, 3.22], [9.377, 1.644, 3.852], [5.309, 10.373, 1.688], [0.632, 4.987, 7.936], [2.639, 1.072, 6.264], [2.937, 10.284, 1.378], [1.179, 4.13, 10.533], [8.837, 10.712, 6.163], [10.507, 7.444, 6.81], [8.314, 7.159, 8.014], [1.442, 9.312, 5.786], [0.741, 0.252, 10.495], [2.932, 5.96, 10.806], [6.887, 1.61, 3.257], [8.936, 4.613, 8.983], [5.933, 8.586, 10.756], [8.031, 2.684, 5.827], [7.77, 10.044, 3.565], [8.674, 8.09, 2.027], [10.636, 6.91, 9.571], [8.042, 0.365, 0.938], [4.518, 7.893, 6.646], [4.187, 10.293, 7.493], [6.174, 8.117, 2.894], [10.04, 9.572, 8.418], [8.081, 6.083, 4.249], [6.892, 9.203, 7.982], [1.812, 2.15, 8.913], [2.026, 8.18, 9.13], [10.771, 1.537, 1.451], [6.817, 5.715, 1.799], [2.354, 6.867, 7.057], [6.277, 0.742, 5.809], [7.157, 8.389, 5.588], [4.526, 9.667, 4.443], [1.848, 4.757, 2.304], [4.457, 4.418, 2.274], [10.276, 4.374, 4.059], [0.257, 8.815, 0.48], [3.646, 5.192, 8.187], [3.944, 1.431, 2.931], [9.789, 5.758, 1.147], [0.665, 6.743, 4.054], [4.488, 2.521, 7.723], [10.63, 9.664, 2.958], [5.54, 4.765, 6.812], [9.556, 8.452, 4.843], [9.18, 3.123, 0.263], [4.381, 2.689, 4.829], [6.864, 3.013, 8.152]], "Ta": [[4.091, 0.966, 0.813], [0.626, 9.52, 9.495], [2.803, 4.249, 0.647], [8.454, 4.246, 4.44], [7.962, 7.99, 3.897], [2.645, 1.626, 4.507], [8.116, 4.773, 0.627], [9.933, 6.013, 7.828], [8.028, 0.664, 4.718], [6.909, 7.803, 9.376], [3.161, 1.175, 8.168], [0.669, 8.62, 4.239], [4.022, 6.022, 6.358], [5.398, 4.348, 8.935], [8.71, 3.224, 7.783], [5.289, 6.151, 2.793], [5.393, 2.741, 3.022], [9.654, 7.465, 0.356], [4.113, 9.146, 2.704], [1.248, 4.919, 4.015]], "Zr": [[0.247, 2.314, 10.302], [5.658, 9.669, 6.304], [1.943, 6.062, 9.019], [7.209, 9.521, 1.236]]}}, "run_times": ["melt and quench on the learned potential PET-MAD-S 1.6 (with VASP's single points, to correct its pressure), 6 runs (97 to 104 atoms): 3,038 to 7,192 s each on 4 vCPUs (AMD EPYC, Intel Xeon).", "r²SCAN+rVV10 relaxation in VASP, 6 runs (97 to 104 atoms): 301 to 850 s each on 16 vCPUs (AMD EPYC, Intel Xeon).", "r²SCAN response to a field in VASP, 4 runs (97 to 104 atoms): 1,135 to 2,015 s each on 16 vCPUs (AMD EPYC, Intel Xeon).", "r²SCAN+rVV10 force constants in VASP, 4 runs (97 to 104 atoms): 479 to 1,163 s each on 16 vCPUs (AMD EPYC, Intel Xeon).", "r²SCAN+rVV10 elastic constants in VASP, 6 runs (97 to 104 atoms): 970 to 2,583 s each on 16 vCPUs (AMD EPYC, Intel Xeon).", "HSE06 levels in VASP, 4 runs (97 to 104 atoms): 310 to 624 s each on 16 vCPUs (AMD EPYC).", "r²SCAN optical spectrum in VASP, 4 runs (97 to 104 atoms): 730 to 1,381 s each on 16 vCPUs (AMD EPYC)."]}